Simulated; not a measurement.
{"formula": "Na2CaNpF8", "space_group": "I-4m2", "property": "band gap", "method": {"name": "HSE06, without phonons or spin–orbit coupling", "program": "dft", "known_error": "We have no test on such magnets, and in our tests on four magnetic dioxides of actinides HSE06 missed the measured gap by 0.3 eV on average."}, "notes": ["The least direct gap is taken within one spin.", "Spin–orbit coupling, which is left out, splits a partly filled f shell, and may change this gap markedly.", "Coordinates of k are in the reciprocal axes of the conventional cell.", "The remaining notes are on the crystal's structure and ground state.", "A partly filled 5f shell has several states in r²SCAN, and a calculation can end in one that is up to 0.1 eV per atom above the lowest, with another gap and another ranking of the magnetic orders.", "The ground state's moments on neptunium are the spins alone, without the orbital moments that spin–orbit coupling brings. The real moments on neptunium, and their order, may be quite different, or they may vanish.", "r²SCAN puts the filled 5f levels of neptunium too high and the empty ones too low, so the real gap may be much wider than r²SCAN's, as it was by 1.5 to 2 eV in our tests of three dioxides.", "r²SCAN can choose the wrong magnetic order, or give one to a crystal that really has none."], "caution": "The crystal's structure or ground state is in some doubt; see the notes after the results.", "structure": {"cell": {"a": 5.452, "c": 10.851}, "sites": [["Na", "2a", 0, 0, 0], ["Na", "2c", 0, 0.5, 0.25], ["Ca", "2b", 0, 0, 0.5], ["Np", "2d", 0, 0.5, 0.75], ["F", "16j", 0.2355, 0.2566, 0.6281]], "relaxed_in": "r²SCAN", "starting_structure": "a calculated one from the Alexandria database"}, "values": {"band_gap_eV": 4.12, "gap_type": "indirect, but nearly direct", "valence_top_at": "zone-boundary point k = (0.5, 0.5, 0)", "conduction_bottom_at": "zone-boundary point k = (0.5, 0, 0.5)", "least_direct_gap_eV": 4.14, "least_direct_gap_at": "zone-boundary point k = (0.5, 0, 0.5)", "band_gap_with_spin_orbit_eV": null}, "ground_state": {"method": "r²SCAN", "program": "dft", "energy_above_hull_meV_per_atom": 0, "band_gap_eV": 1.76, "band_gap_with_spin_orbit_eV": 1.54, "magnetic_order": "ferromagnetic", "kind_of_order_is_decided_in_this_method": false}, "notes_on_the_results": {"notes": ["Both edges belong to the majority spin.", "HSE06 with spin–orbit coupling isn't set up here for magnets. The change that the coupling makes in r²SCAN would leave a gap of 3.90 eV, but what it does to this partly filled shell there needn't hold in HSE06.", "The remaining notes are on the crystal's structure and ground state.", "The magnetic order is undecided, since the lowest states are too close to rank with confidence."]}, "run_times": {"this_property": ["HSE06 single point with band energies, 2 runs (12 atoms, 75 k-points, bands at 4 k-points, spin-polarised): 1.8 min each on 16 vCPUs (AMD EPYC).", "PBEsol+U single point, 2 runs (12 atoms, 16 k-points, spin-polarised): 4 s each on 4 vCPUs (AMD EPYC).", "PBEsol+U search for the lowest filling of the orbitals (12 atoms, 16 k-points, spin-polarised, light settings): 15 s on 4 vCPUs (AMD EPYC).", "Together these used 58 vCPU-minutes."]}}